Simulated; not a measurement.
{"formula": "BaFe2O4", "space_group": "P6_322", "property": "infrared spectrum", "method": {"name": "r²SCAN+U (U = 2.5 eV on Fe), from the harmonic vibrations at Γ and the Born charges, with those charges from Berry phases, and with the electronic permittivity in HSE06", "program": "dft", "known_error": "In our tests of r²SCAN on 200 measured infrared and Raman lines of 41 crystals, half of the frequencies were within 1.6% and nine in ten within 7%, soft ones worst, but no intensity was compared with a measurement; none of those tests was on a magnet."}, "notes": ["In our tests HSE06's electronic permittivity was 5% below the measured one in MnO, and 7 to 25% below PBEsol+U's in four oxides.", "By symmetry, the optical modes are 2A1 + 7E2, seen in Raman spectra alone; 4A2, seen in infrared spectra alone; 6E1, seen in both Raman and infrared spectra; and 4B1 + 3B2, seen in neither.", "Only a few kinds of bond are examined in naming a mode's motion, so it may also stretch others.", "The lines are at their harmonic, transverse frequencies, and a negative one is imaginary. Stability away from Γ wasn't calculated. Intensities are areas, averaged over directions and for a mole of the formula as it's written. A relative one has the largest as 100, and is null where symmetry forbids the line. Brackets give the direction of the field that is absorbed. Only the main shares of the kinetic energy are given.", "The remaining notes are on the crystal's structure and ground state.", "In our tests on oxides, the gap in r²SCAN with a U missed measured ones by 0.5 eV on average, and was about as often too wide as too narrow.", "r²SCAN+U can choose the wrong magnetic order, or give one to a crystal that really has none."], "caution": "The crystal's structure or ground state is in some doubt; see the notes after the results.", "values": {"infrared_active_lines": 10, "strongest_line_cm-1": null, "as_calculated_for_the_unstable_structure": {"strongest_line_cm-1": 643, "its_intensity_km_per_mol": 1860, "total_intensity_km_per_mol": 4706, "highest_polar_longitudinal_frequency_cm-1": 852, "lines": [{"frequency_cm-1": -57, "symmetry": "E1 (⊥ c)", "relative_intensity": 5, "raman_active": true, "kinetic_energy": "O 90%"}, {"frequency_cm-1": 42, "symmetry": "E2", "relative_intensity": null, "raman_active": true, "kinetic_energy": "O 62%, Fe 31%"}, {"frequency_cm-1": 69, "symmetry": "E2", "relative_intensity": null, "raman_active": true, "kinetic_energy": "Ba 92%"}, {"frequency_cm-1": 90, "symmetry": "A2 (∥ c)", "relative_intensity": 7, "raman_active": false, "kinetic_energy": "Ba 56%, Fe 26%, O 18%"}, {"frequency_cm-1": 108, "symmetry": "E1 (⊥ c)", "relative_intensity": 7, "raman_active": true, "kinetic_energy": "Ba 47%, O 28%, Fe 25%"}, {"frequency_cm-1": 113, "symmetry": "B1", "relative_intensity": null, "raman_active": false, "kinetic_energy": "Ba 100%"}, {"frequency_cm-1": 133, "symmetry": "E2", "relative_intensity": null, "raman_active": true, "kinetic_energy": "O 58%, Fe 41%"}, {"frequency_cm-1": 168, "symmetry": "B1", "relative_intensity": null, "raman_active": false, "kinetic_energy": "Fe 85%, O 15%"}, {"frequency_cm-1": 219, "symmetry": "E2", "relative_intensity": null, "raman_active": true, "kinetic_energy": "O 83%, Fe 17%"}, {"frequency_cm-1": 238, "symmetry": "E1 (⊥ c)", "relative_intensity": 3, "raman_active": true, "kinetic_energy": "Fe 69%, O 31%"}, {"frequency_cm-1": 242, "symmetry": "B2", "relative_intensity": null, "raman_active": false, "kinetic_energy": "O 59%, Fe 41%"}, {"frequency_cm-1": 267, "symmetry": "E2", "relative_intensity": null, "raman_active": true, "kinetic_energy": "O 51%, Fe 49%"}, {"frequency_cm-1": 276, "symmetry": "A2 (∥ c)", "relative_intensity": 15, "raman_active": false, "kinetic_energy": "O 74%, Fe 26%"}, {"frequency_cm-1": 283, "symmetry": "E1 (⊥ c)", "relative_intensity": 9, "raman_active": true, "kinetic_energy": "O 90%"}, {"frequency_cm-1": 326, "symmetry": "A1", "relative_intensity": null, "raman_active": true, "kinetic_energy": "Fe 92%"}, {"frequency_cm-1": 385, "symmetry": "B2", "relative_intensity": null, "raman_active": false, "kinetic_energy": "Fe 56%, O 44%"}, {"frequency_cm-1": 434, "symmetry": "B1", "relative_intensity": null, "raman_active": false, "kinetic_energy": "O 94%"}, {"frequency_cm-1": 464, "symmetry": "A1", "relative_intensity": null, "raman_active": true, "kinetic_energy": "O 92%"}, {"frequency_cm-1": 481, "symmetry": "E1 (⊥ c)", "relative_intensity": 41, "raman_active": true, "kinetic_energy": "O 57%, Fe 43%", "motion": "stretches Fe–O"}, {"frequency_cm-1": 486, "symmetry": "E2", "relative_intensity": null, "raman_active": true, "kinetic_energy": "O 58%, Fe 42%", "motion": "stretches Fe–O"}, {"frequency_cm-1": 643, "symmetry": "E1 (⊥ c)", "relative_intensity": 100, "raman_active": true, "kinetic_energy": "O 84%, Fe 16%", "motion": "stretches Fe–O"}, {"frequency_cm-1": 644, "symmetry": "E2", "relative_intensity": null, "raman_active": true, "kinetic_energy": "O 84%, Fe 16%", "motion": "stretches Fe–O"}, {"frequency_cm-1": 651, "symmetry": "A2 (∥ c)", "relative_intensity": 45, "raman_active": false, "kinetic_energy": "O 92%", "motion": "stretches Fe–O"}, {"frequency_cm-1": 714, "symmetry": "B2", "relative_intensity": null, "raman_active": false, "kinetic_energy": "O 97%", "motion": "stretches Fe–O"}, {"frequency_cm-1": 812, "symmetry": "A2 (∥ c)", "relative_intensity": 20, "raman_active": false, "kinetic_energy": "O 95%", "motion": "stretches Fe–O"}, {"frequency_cm-1": 844, "symmetry": "B1", "relative_intensity": null, "raman_active": false, "kinetic_energy": "O 90%", "motion": "stretches Fe–O"}]}}, "structure": {"cell": {"a": 5.399, "c": 9.04}, "sites": [["Ba", "2b", 0, 0, 0.25], ["Fe", "4f", "1/3", "2/3", 0.0469], ["O", "2c", "1/3", "2/3", 0.25], ["O", "6g", 0.328, 0, 0]], "relaxed_in": "r²SCAN+U (U = 2.5 eV on Fe)", "starting_structure": "a calculated one from the Materials Project"}, "ground_state": {"method": "r²SCAN+U", "program": "dft", "energy_above_hull_meV_per_atom": 31, "magnetic_order": "antiferromagnetic"}, "notes_on_the_results": {"notes": ["No line or strength counts as a value, since the structure is unstable.", "The Born charges, as means over directions and each element's atoms, are 2.72 for Ba, 2.76 for Fe and −2.06 for O. A line's dipole needn't follow from the mean Born charges, since their principal values run from −3.55 to −1.24 for O.", "An imaginary frequency means that in r²SCAN+U the crystal would distort along that vibration. Moving the atoms along the vibration at 57i cm⁻¹ would lower the space group to C2, or further, depending on how its components are combined.", "The remaining notes are on the crystal's structure and ground state.", "The crystal lies 31 meV per atom above another structure of this formula, one from the Materials Project in space group Cmc2_1."]}, "run_times": {"this_property": ["r²SCAN+U finite-difference Γ-point phonons with their ground state (14 atoms, 75 k-points, spin-polarised): 84 s on 16 vCPUs (AMD EPYC).", "r²SCAN+U single point with Berry-phase polarisation (14 atoms, 75 k-points, spin-polarised): 11 s on 4 vCPUs (AMD EPYC).", "r²SCAN+U single point with Berry-phase polarisation, 7 runs (14 atoms, 75 k-points, spin-polarised): 8 to 16 s each on 16 vCPUs (AMD EPYC), summing to 83 s.", "HSE06 single point (14 atoms, 18 k-points, spin-polarised): 18 s on 16 vCPUs (AMD EPYC).", "HSE06 DFPT permittivity and Born charges with their ground state (14 atoms, 18 k-points, further k-points of its own for the field's response, spin-polarised): 2.1 min on 16 vCPUs (AMD EPYC).", "Together these used 84 vCPU-minutes."]}}